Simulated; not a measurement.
{"series": "Ions by the loss of X from MoCl3X, in the gas", "what_changes": "the ligand X", "about": "These values are gathered from the members' own records, and the series may have further members that aren't given here. A pair of members is compared in the methods that have both. The methods disagree on it if two put it in opposite orders, each by more than any stated margin, and it's otherwise too close to tell if one is within that margin. Signs are counted likewise. A percentage is null where the mean size is within the margin. Agreement between methods doesn't show that they're right.", "quantities": [{"quantity": "the threshold at 0 K of dissociative attachment, with the electron on what is lost, in eV", "methods_and_checks": ["A threshold is the least energy that an electron has to bring for the parts at rest, with no barrier or resonance calculated, and a negative one means that the step gives out energy. Single points in PySCF, in a triple-zeta basis with diffuse functions (quadruple zeta for CCSD(T)), on ωB97X-D3(BJ) structures, with a shared spin–orbit shift and, unless the value is vertical, zero-point energy. A member may never have been made. Each ion has the lowest form that any start reached. Other isomers weren't searched for, and may lie lower. Thresholds of attachment aren't checked against measurements."], "members": [{"member": "e⁻ + MoHCl3 → MoCl3 + H⁻ (X = H)", "ωB97M-V": 1.59, "PBE0-D3(BJ)": 1.73, "r²SCAN-D4": 1.82, "B2GP-PLYP-D3(BJ)": 1.87, "CCSD(T)": 1.68}, {"member": "e⁻ + MoMeCl3 → MoCl3 + CH3⁻ (X = Me)", "ωB97M-V": 2.17, "PBE0-D3(BJ)": 2.34, "r²SCAN-D4": 2.43, "B2GP-PLYP-D3(BJ)": 2.37, "CCSD(T)": 2.19}, {"member": "e⁻ + MoEtCl3 → MoCl3 + C2H5⁻ (X = Et)", "ωB97M-V": 2.37, "PBE0-D3(BJ)": 2.56, "r²SCAN-D4": 2.64, "B2GP-PLYP-D3(BJ)": 2.63, "CCSD(T)": 2.43}, {"member": "e⁻ + MoFCl3 → MoCl3 + F⁻ (X = F)", "ωB97M-V": 1.24, "PBE0-D3(BJ)": 1.34, "r²SCAN-D4": 1.58, "B2GP-PLYP-D3(BJ)": 1.3, "CCSD(T)": 1.24}, {"member": "e⁻ + MoCl4 → MoCl3 + Cl⁻ (X = Cl)", "ωB97M-V": -0.28, "PBE0-D3(BJ)": -0.1, "r²SCAN-D4": 0.08, "B2GP-PLYP-D3(BJ)": -0.02, "CCSD(T)": -0.19}, {"member": "e⁻ + MoCl3Br → MoCl3 + Br⁻ (X = Br)", "ωB97M-V": -0.62, "PBE0-D3(BJ)": -0.42, "r²SCAN-D4": -0.24, "B2GP-PLYP-D3(BJ)": -0.28, "CCSD(T)": -0.52}, {"member": "e⁻ + MoCl3I → MoCl3 + I⁻ (X = I)", "ωB97M-V": -1.01, "PBE0-D3(BJ)": -0.77, "r²SCAN-D4": -0.63, "B2GP-PLYP-D3(BJ)": -0.55, "CCSD(T)": -0.86}, {"member": "e⁻ + MoCl3(NH2) → MoCl3 + NH2⁻ (X = NH2, amido)", "ωB97M-V": 2.34, "PBE0-D3(BJ)": 2.49, "r²SCAN-D4": 2.59, "B2GP-PLYP-D3(BJ)": 2.5, "CCSD(T)": 2.35}, {"member": "e⁻ + MoCl3(NMe2) → MoCl3 + NMe2⁻ (X = NMe2, dimethylamido)", "ωB97M-V": 2.3, "PBE0-D3(BJ)": 2.4, "r²SCAN-D4": 2.46, "B2GP-PLYP-D3(BJ)": 2.62, "CCSD(T)": 2.47}, {"member": "e⁻ + MoCl3(NEtMe) → MoCl3 + NEtMe⁻ (X = NEtMe, ethylmethylamido)", "ωB97M-V": 2.23, "PBE0-D3(BJ)": 2.34, "r²SCAN-D4": 2.37, "B2GP-PLYP-D3(BJ)": 2.56}, {"member": "e⁻ + MoCl3(NEt2) → MoCl3 + NEt2⁻ (X = NEt2, diethylamido)", "ωB97M-V": 2.16, "PBE0-D3(BJ)": 2.27, "r²SCAN-D4": 2.29, "B2GP-PLYP-D3(BJ)": 2.5}, {"member": "e⁻ + MoCl3(OMe) → MoCl3 + OCH3⁻ (X = OMe, methoxo)", "ωB97M-V": 1.72, "PBE0-D3(BJ)": 1.78, "r²SCAN-D4": 1.93, "B2GP-PLYP-D3(BJ)": 1.94, "CCSD(T)": 1.81}, {"member": "e⁻ + MoCl3(OEt) → MoCl3 + OEt⁻ (X = OEt, ethoxo)", "ωB97M-V": 1.65, "PBE0-D3(BJ)": 1.73, "r²SCAN-D4": 1.85, "B2GP-PLYP-D3(BJ)": 1.88, "CCSD(T)": 1.73}, {"member": "e⁻ + MoCl3(OiPr) → MoCl3 + OiPr⁻ (X = OiPr, isopropoxo)", "ωB97M-V": 1.62, "PBE0-D3(BJ)": 1.71, "r²SCAN-D4": 1.82, "B2GP-PLYP-D3(BJ)": 1.85}, {"member": "e⁻ + MoCl3(OtBu) → MoCl3 + OtBu⁻ (X = OtBu, tert-butoxo)", "ωB97M-V": 1.64, "PBE0-D3(BJ)": 1.75, "r²SCAN-D4": 1.85, "B2GP-PLYP-D3(BJ)": 1.9}], "agreement": {"margin": 0.05, "all methods": {"on_each_member's_sign": {"agree": 14, "disagree": 1}, "on_each_pair's_order": {"agree": 88, "disagree": 4, "too_close_to_tell": 13}}, "PBE0-D3(BJ) against ωB97M-V": {"on_each_member's_sign": {"agree": 15, "disagree": 0}, "on_each_pair's_order": {"agree": 92, "disagree": 0, "too_close_to_tell": 13}, "mean_difference": 0.135, "mean_absolute_difference_as_percent_of_the_mean_size": 8.1, "mean_absolute_difference_in_changes_between_members_as_percent_of_their_mean_size": 5.1}, "r²SCAN-D4 against ωB97M-V": {"on_each_member's_sign": {"agree": 14, "disagree": 1}, "on_each_pair's_order": {"agree": 94, "disagree": 1, "too_close_to_tell": 10}, "mean_difference": 0.248, "mean_absolute_difference_as_percent_of_the_mean_size": 14.9, "mean_absolute_difference_in_changes_between_members_as_percent_of_their_mean_size": 8.3}, "B2GP-PLYP-D3(BJ) against ωB97M-V": {"on_each_member's_sign": {"agree": 14, "disagree": 0, "too_close_to_tell": 1}, "on_each_pair's_order": {"agree": 92, "disagree": 1, "too_close_to_tell": 12}, "mean_difference": 0.263, "mean_absolute_difference_as_percent_of_the_mean_size": 15.8, "mean_absolute_difference_in_changes_between_members_as_percent_of_their_mean_size": 8.8}, "CCSD(T) against ωB97M-V": {"on_each_member's_sign": {"agree": 11, "disagree": 0}, "on_each_pair's_order": {"agree": 51, "disagree": 0, "too_close_to_tell": 4}, "mean_difference": 0.0782, "mean_absolute_difference_as_percent_of_the_mean_size": 5.0, "mean_absolute_difference_in_changes_between_members_as_percent_of_their_mean_size": 4.5}}}, {"quantity": "the threshold at 0 K of dissociative ionisation, in eV", "methods_and_checks": ["A threshold is the least energy that an electron has to bring for the parts at rest, with no barrier or resonance calculated, and a negative one means that the step gives out energy. Single points in PySCF, in a triple-zeta basis with diffuse functions (quadruple zeta for CCSD(T)), on ωB97X-D3(BJ) structures, with a shared spin–orbit shift and, unless the value is vertical, zero-point energy. A member may never have been made. Each ion has the lowest form that any start reached. Other isomers weren't searched for, and may lie lower. The check that follows covers only the members that are marked as within it. On 16 measured thresholds of dissociative ionisation (of halomethanes, three hydrides and three carbonyls), ωB97M-V is off by a mean of 0.25 eV (2.1%), which passes the limit of 3% that was set beforehand, as do its trends."], "members": [{"member": "e⁻ + MoHCl3 → MoCl3⁺ + H + 2 e⁻ (X = H)", "ωB97M-V": 11.46, "PBE0-D3(BJ)": 11.29, "r²SCAN-D4": 11.27, "B2GP-PLYP-D3(BJ)": 11.24, "CCSD(T)": 11.38}, {"member": "e⁻ + MoMeCl3 → MoCl3⁺ + CH3 + 2 e⁻ (X = Me)", "ωB97M-V": 11.33, "PBE0-D3(BJ)": 11.24, "r²SCAN-D4": 11.07, "B2GP-PLYP-D3(BJ)": 11.18, "CCSD(T)": 11.23}, {"member": "e⁻ + MoEtCl3 → MoCl3⁺ + C2H5 + 2 e⁻ (X = Et)", "ωB97M-V": 11.23, "PBE0-D3(BJ)": 11.14, "r²SCAN-D4": 10.97, "B2GP-PLYP-D3(BJ)": 11.15, "CCSD(T)": 11.19}, {"member": "e⁻ + MoFCl3 → MoCl3⁺ + F + 2 e⁻ (X = F)", "ωB97M-V": 13.68, "PBE0-D3(BJ)": 13.53, "r²SCAN-D4": 13.64, "B2GP-PLYP-D3(BJ)": 13.51, "CCSD(T)": 13.56}, {"member": "e⁻ + MoCl4 → MoCl3⁺ + Cl + 2 e⁻ (X = Cl)", "ωB97M-V": 12.41, "PBE0-D3(BJ)": 12.4, "r²SCAN-D4": 12.43, "B2GP-PLYP-D3(BJ)": 12.34, "CCSD(T)": 12.32}, {"member": "e⁻ + MoCl3Br → MoCl3⁺ + Br + 2 e⁻ (X = Br)", "ωB97M-V": 11.72, "PBE0-D3(BJ)": 11.82, "r²SCAN-D4": 11.85, "B2GP-PLYP-D3(BJ)": 11.82, "CCSD(T)": 11.72}, {"member": "e⁻ + MoCl3I → MoCl3⁺ + I + 2 e⁻ (X = I)", "ωB97M-V": 11.02, "PBE0-D3(BJ)": 11.17, "r²SCAN-D4": 11.15, "B2GP-PLYP-D3(BJ)": 11.22, "CCSD(T)": 11.06}, {"member": "e⁻ + MoCl3(NH2) → MoCl3⁺ + NH2 + 2 e⁻ (X = NH2, amido)", "ωB97M-V": 12.12, "PBE0-D3(BJ)": 12.01, "r²SCAN-D4": 11.89, "B2GP-PLYP-D3(BJ)": 12.01, "CCSD(T)": 12.06}, {"member": "e⁻ + MoCl3(NMe2) → MoCl3⁺ + NMe2 + 2 e⁻ (X = NMe2, dimethylamido)", "ωB97M-V": 11.87, "PBE0-D3(BJ)": 11.78, "r²SCAN-D4": 11.63, "B2GP-PLYP-D3(BJ)": 11.94, "CCSD(T)": 11.96}, {"member": "e⁻ + MoCl3(NEtMe) → MoCl3⁺ + NEtMe + 2 e⁻ (X = NEtMe, ethylmethylamido)", "ωB97M-V": 11.91, "PBE0-D3(BJ)": 11.81, "r²SCAN-D4": 11.65, "B2GP-PLYP-D3(BJ)": 11.98}, {"member": "e⁻ + MoCl3(NEt2) → MoCl3⁺ + NEt2 + 2 e⁻ (X = NEt2, diethylamido)", "ωB97M-V": 11.93, "PBE0-D3(BJ)": 11.83, "r²SCAN-D4": 11.66, "B2GP-PLYP-D3(BJ)": 12.03}, {"member": "e⁻ + MoCl3(OMe) → MoCl3⁺ + OCH3 + 2 e⁻ (X = OMe, methoxo)", "ωB97M-V": 12.29, "PBE0-D3(BJ)": 12.13, "r²SCAN-D4": 12.09, "B2GP-PLYP-D3(BJ)": 12.3, "CCSD(T)": 12.33}, {"member": "e⁻ + MoCl3(OEt) → MoCl3⁺ + OEt + 2 e⁻ (X = OEt, ethoxo)", "note": "OEt keeps 1 imaginary mode, of up to 64i cm⁻¹, which pushing the atoms that way didn't remove.", "ωB97M-V": 12.3, "PBE0-D3(BJ)": 12.16, "r²SCAN-D4": 12.12, "B2GP-PLYP-D3(BJ)": 12.34, "CCSD(T)": 12.37}, {"member": "e⁻ + MoCl3(OiPr) → MoCl3⁺ + OiPr + 2 e⁻ (X = OiPr, isopropoxo)", "ωB97M-V": 12.45, "PBE0-D3(BJ)": 12.31, "r²SCAN-D4": 12.26, "B2GP-PLYP-D3(BJ)": 12.49}, {"member": "e⁻ + MoCl3(OtBu) → MoCl3⁺ + OtBu + 2 e⁻ (X = OtBu, tert-butoxo)", "ωB97M-V": 12.52, "PBE0-D3(BJ)": 12.38, "r²SCAN-D4": 12.33, "B2GP-PLYP-D3(BJ)": 12.58}], "agreement": {"margin": 0.05, "all methods": {"on_each_member's_sign": {"agree": 15, "disagree": 0}, "on_each_pair's_order": {"agree": 86, "disagree": 7, "too_close_to_tell": 12}}, "PBE0-D3(BJ) against ωB97M-V": {"on_each_member's_sign": {"agree": 15, "disagree": 0}, "on_each_pair's_order": {"agree": 94, "disagree": 0, "too_close_to_tell": 11}, "mean_difference": -0.0827, "mean_absolute_difference_as_percent_of_the_mean_size": 1.0, "mean_absolute_difference_in_changes_between_members_as_percent_of_their_mean_size": 12.9}, "r²SCAN-D4 against ωB97M-V": {"on_each_member's_sign": {"agree": 15, "disagree": 0}, "on_each_pair's_order": {"agree": 93, "disagree": 6, "too_close_to_tell": 6}, "mean_difference": -0.149, "mean_absolute_difference_as_percent_of_the_mean_size": 1.5, "mean_absolute_difference_in_changes_between_members_as_percent_of_their_mean_size": 19.9}, "B2GP-PLYP-D3(BJ) against ωB97M-V": {"on_each_member's_sign": {"agree": 15, "disagree": 0}, "on_each_pair's_order": {"agree": 93, "disagree": 1, "too_close_to_tell": 11}, "mean_difference": -0.00733, "mean_absolute_difference_as_percent_of_the_mean_size": 0.8, "mean_absolute_difference_in_changes_between_members_as_percent_of_their_mean_size": 18.9}, "CCSD(T) against ωB97M-V": {"on_each_member's_sign": {"agree": 11, "disagree": 0}, "on_each_pair's_order": {"agree": 51, "disagree": 0, "too_close_to_tell": 4}, "mean_difference": -0.0227, "mean_absolute_difference_as_percent_of_the_mean_size": 0.6, "mean_absolute_difference_in_changes_between_members_as_percent_of_their_mean_size": 10.5}}}, {"quantity": "the threshold at 0 K of dissociative attachment, with the electron on what remains, in eV", "methods_and_checks": ["A threshold is the least energy that an electron has to bring for the parts at rest, with no barrier or resonance calculated, and a negative one means that the step gives out energy. Single points in PySCF, in a triple-zeta basis with diffuse functions (quadruple zeta for CCSD(T)), on ωB97X-D3(BJ) structures, with a shared spin–orbit shift and, unless the value is vertical, zero-point energy. A member may never have been made. Each ion has the lowest form that any start reached. Other isomers weren't searched for, and may lie lower. Thresholds of attachment aren't checked against measurements."], "members": [{"member": "e⁻ + MoHCl3 → MoCl3⁻ + H (X = H)", "ωB97M-V": -0.16, "PBE0-D3(BJ)": -0.08, "r²SCAN-D4": 0.19, "B2GP-PLYP-D3(BJ)": -0.02, "CCSD(T)": -0.08}, {"member": "e⁻ + MoMeCl3 → MoCl3⁻ + CH3 (X = Me)", "ωB97M-V": -0.3, "PBE0-D3(BJ)": -0.13, "r²SCAN-D4": -0.01, "B2GP-PLYP-D3(BJ)": -0.07, "CCSD(T)": -0.24}, {"member": "e⁻ + MoEtCl3 → MoCl3⁻ + C2H5 (X = Et)", "ωB97M-V": -0.39, "PBE0-D3(BJ)": -0.23, "r²SCAN-D4": -0.11, "B2GP-PLYP-D3(BJ)": -0.11, "CCSD(T)": -0.28}, {"member": "e⁻ + MoFCl3 → MoCl3⁻ + F (X = F)", "ωB97M-V": 2.06, "PBE0-D3(BJ)": 2.16, "r²SCAN-D4": 2.56, "B2GP-PLYP-D3(BJ)": 2.26, "CCSD(T)": 2.1}, {"member": "e⁻ + MoCl4 → MoCl3⁻ + Cl (X = Cl)", "ωB97M-V": 0.78, "PBE0-D3(BJ)": 1.03, "r²SCAN-D4": 1.35, "B2GP-PLYP-D3(BJ)": 1.09, "CCSD(T)": 0.85}, {"member": "e⁻ + MoCl3Br → MoCl3⁻ + Br (X = Br)", "note": "CCSD(T) is unsure, since its triples move it by 0.61 eV for this value.", "ωB97M-V": 0.1, "PBE0-D3(BJ)": 0.45, "r²SCAN-D4": 0.77, "B2GP-PLYP-D3(BJ)": 0.56, "CCSD(T)": 0.26}, {"member": "e⁻ + MoCl3I → MoCl3⁻ + I (X = I)", "note": "CCSD(T) is unsure, since its triples move it by 0.64 eV for this value.", "ωB97M-V": -0.61, "PBE0-D3(BJ)": -0.2, "r²SCAN-D4": 0.07, "B2GP-PLYP-D3(BJ)": -0.03, "CCSD(T)": -0.41}, {"member": "e⁻ + MoCl3(NH2) → MoCl3⁻ + NH2 (X = NH2, amido)", "ωB97M-V": 0.49, "PBE0-D3(BJ)": 0.64, "r²SCAN-D4": 0.81, "B2GP-PLYP-D3(BJ)": 0.75, "CCSD(T)": 0.59}, {"member": "e⁻ + MoCl3(NMe2) → MoCl3⁻ + NMe2 (X = NMe2, dimethylamido)", "note": "CCSD(T) is unsure, since its triples move it by 0.62 eV for this value.", "ωB97M-V": 0.25, "PBE0-D3(BJ)": 0.41, "r²SCAN-D4": 0.55, "B2GP-PLYP-D3(BJ)": 0.68, "CCSD(T)": 0.49}, {"member": "e⁻ + MoCl3(NEtMe) → MoCl3⁻ + NEtMe (X = NEtMe, ethylmethylamido)", "ωB97M-V": 0.28, "PBE0-D3(BJ)": 0.44, "r²SCAN-D4": 0.57, "B2GP-PLYP-D3(BJ)": 0.73}, {"member": "e⁻ + MoCl3(NEt2) → MoCl3⁻ + NEt2 (X = NEt2, diethylamido)", "ωB97M-V": 0.3, "PBE0-D3(BJ)": 0.46, "r²SCAN-D4": 0.58, "B2GP-PLYP-D3(BJ)": 0.78}, {"member": "e⁻ + MoCl3(OMe) → MoCl3⁻ + OCH3 (X = OMe, methoxo)", "ωB97M-V": 0.66, "PBE0-D3(BJ)": 0.76, "r²SCAN-D4": 1.01, "B2GP-PLYP-D3(BJ)": 1.04, "CCSD(T)": 0.87}, {"member": "e⁻ + MoCl3(OEt) → MoCl3⁻ + OEt (X = OEt, ethoxo)", "note": "CCSD(T) is unsure, since its triples move it by 0.62 eV for this value. OEt keeps 1 imaginary mode, of up to 64i cm⁻¹, which pushing the atoms that way didn't remove.", "ωB97M-V": 0.68, "PBE0-D3(BJ)": 0.79, "r²SCAN-D4": 1.04, "B2GP-PLYP-D3(BJ)": 1.09, "CCSD(T)": 0.9}, {"member": "e⁻ + MoCl3(OiPr) → MoCl3⁻ + OiPr (X = OiPr, isopropoxo)", "ωB97M-V": 0.82, "PBE0-D3(BJ)": 0.94, "r²SCAN-D4": 1.18, "B2GP-PLYP-D3(BJ)": 1.24}, {"member": "e⁻ + MoCl3(OtBu) → MoCl3⁻ + OtBu (X = OtBu, tert-butoxo)", "ωB97M-V": 0.9, "PBE0-D3(BJ)": 1.01, "r²SCAN-D4": 1.25, "B2GP-PLYP-D3(BJ)": 1.33}], "agreement": {"margin": 0.05, "all methods": {"on_each_member's_sign": {"agree": 12, "disagree": 2, "too_close_to_tell": 1}, "on_each_pair's_order": {"agree": 86, "disagree": 7, "too_close_to_tell": 12}}, "PBE0-D3(BJ) against ωB97M-V": {"on_each_member's_sign": {"agree": 15, "disagree": 0}, "on_each_pair's_order": {"agree": 94, "disagree": 0, "too_close_to_tell": 11}, "mean_difference": 0.173, "mean_absolute_difference_as_percent_of_the_mean_size": 29.5, "mean_absolute_difference_in_changes_between_members_as_percent_of_their_mean_size": 13.1}, "r²SCAN-D4 against ωB97M-V": {"on_each_member's_sign": {"agree": 12, "disagree": 2, "too_close_to_tell": 1}, "on_each_pair's_order": {"agree": 93, "disagree": 6, "too_close_to_tell": 6}, "mean_difference": 0.397, "mean_absolute_difference_as_percent_of_the_mean_size": 67.8, "mean_absolute_difference_in_changes_between_members_as_percent_of_their_mean_size": 19.8}, "B2GP-PLYP-D3(BJ) against ωB97M-V": {"on_each_member's_sign": {"agree": 13, "disagree": 0, "too_close_to_tell": 2}, "on_each_pair's_order": {"agree": 91, "disagree": 1, "too_close_to_tell": 13}, "mean_difference": 0.364, "mean_absolute_difference_as_percent_of_the_mean_size": 62.2, "mean_absolute_difference_in_changes_between_members_as_percent_of_their_mean_size": 19.2}, "CCSD(T) against ωB97M-V": {"on_each_member's_sign": {"agree": 11, "disagree": 0}, "on_each_pair's_order": {"agree": 51, "disagree": 0, "too_close_to_tell": 4}, "mean_difference": 0.135, "mean_absolute_difference_as_percent_of_the_mean_size": 23.0, "mean_absolute_difference_in_changes_between_members_as_percent_of_their_mean_size": 10.3}}}]}